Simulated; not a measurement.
{"material": "amorphous SiO₂/largely crystalline HfO₂ with an oxide layer of Sr, at 3.6×10¹⁴ cations/cm²", "family": "thinner and thicker dipole layers between amorphous silica and largely crystalline hafnia", "design": {"dopant": "Sr", "codopant": null, "share": 50, "cations": 4}, "added_cations_1e14_per_cm2": {"Sr": 3.63}, "method": "Learned potentials made this structure. NEP89 quenched the two films, and PET-MAD relaxed them, and then, with every mass set to 25 u, melted the middle of the stack at 5000 K, held it at 3200 K for 4.5 ps, cooled it to 1400 K in 9 ps and then to 100 K, and relaxed it. r²SCAN at 500 eV (PAW, Γ point, dipole correction) then relaxed it for up to 12 steps, towards 0.12 eV/Å. Atoms tagged 0 stayed where the potentials put them, and those tagged 2 moved as one body. The undoped stacks' and crystalline oxides' values were calculated beforehand in the DFT code, with the same PAW files. A threshold shift is the vacuum step of a blank, which is the same stack with a layer of HfO₂, less this stack's. The blank's layer has as many cations as this one. What HSE06 adds to the blank is taken from a blank with eight. No cell was tested for whether bonds still join the silica to the hafnia.", "check_against_measurements": "At this dose the method failed its check. With La, Al and Y, mean shifts from the blank were 0.165 V off, where predicting no shift gives 0.166, though the three came out in the measured order. From the stack with no layer, which wasn't the check's zero, they were 0.05 V off. The measured values were interpolated or scaled from other doses, and the other elements and quantities are unchecked at this one. Measured with Sr alone, in other stacks: the most negative of five caps of unknown dose (Kirsch et al., Applied Physics Letters, 2008), whose shifts were 0.25 to 0.6 V in size (Sivasubramani et al., VLSI Symposium 2007).", "limits": "There is no silicon channel, gate metal or fixed charge, and the layer was put at the interface by hand. The potentials have no explicit long-range electrostatics. PET-MAD's energies favour large dipoles more than r²SCAN's do, so it probably exaggerates differences between layers. The slab's free faces can set its gap. The melt's height is fixed by an assumed volume for each oxide, which the added thickness mostly repeats.", "note": "This is one small glass. Its step scatters from glass to glass by 0.6 to 1.2 V, depending on the layer, so only the mean of many is a prediction. A state's shares are as the DFT code divides it among the atoms, and another division would give other shares.", "zero_of_the_shifts": "The blank only adds HfO₂ to HfO₂, which should shift nothing, yet its vacuum step lies 0.21 ± 0.05 V from that of the stack with no layer, for an unknown cause. So the zero of these shifts is unsure by about that much, and those from the blank were mostly more negative than the measured ones.", "threshold_shift_of_all_cells_V": {"mean": -0.639, "standard_error": 0.076, "cells": 128, "mean_from_the_stack_with_no_layer": -0.425}, "r2SCAN": {"vacuum_step_hafnia_less_silica_eV": 0.417, "slab_gap_eV": 3.628, "highest_filled_state_shares": {"O": 0.95, "Si": 0.0, "Hf": 0.05, "Sr": 0.0}, "lowest_empty_state_shares": {"O": 0.67, "Si": 0.3, "Hf": 0.0, "Sr": 0.03}, "threshold_shift_V": -1.746, "largest_force_left_eV_per_angstrom": 0.088, "dopants": {"Sr": {"effective_coordination_number": 5.25, "oxygen_bond_angstrom": 2.501, "share_of_its_oxygens_on_Si": 0.65, "share_of_its_oxygens_on_Hf": 0.65}}, "Si_O_Si_bridges": 43, "oxygens_on_one_Si": 10, "O_O_bonds": 0}, "structure_from_the_learned_potentials": {"cell_angstrom": [10.5, 10.5, 27.0], "elements": "O Si O O Si O O O Si O O O Si Si O O Si O O Si Si Si O O O O O O O Si Si O O Si O Si Si O Si O O O O O O O Si O O Si O Si O Si O Si O O O Si O O O Si O O Si Si O O O O O O Hf O O Hf O Hf O Hf O O Hf O O O O O O Hf O O Hf Hf O O Hf O Hf O O O O O O Hf Hf Hf O Hf O Hf Hf O Hf O O O O Hf O O O Hf Hf O O Hf O O O Hf O O Hf O O O Hf O O O O Sr Sr O O Sr O Sr", "tags": "11101001111001111000000001101101110011010000100011111010011010010000101122212222121121212211212111112211211111222112112211221221122212111222122111111111", "positions_angstrom": [[6.667, 9.314, 11.456], [8.004, 10.302, 11.323], [5.807, 5.941, 9.0], [5.727, 4.44, 7.097], [4.108, 7.386, 14.573], [9.86, 3.636, 5.698], [4.069, 10.345, 7.436], [7.519, 7.542, 9.822], [2.048, 2.539, 10.224], [6.869, 3.673, 9.364], [5.099, 7.776, 15.792], [3.89, 1.062, 5.094], [5.192, 7.603, 5.882], [7.209, 2.076, 9.416], [1.171, 5.958, 13.125], [3.052, 6.235, 9.189], [1.521, 5.68, 9.154], [2.062, 2.992, 5.446], [9.553, 6.292, 5.856], [6.739, 4.906, 8.255], [4.602, 10.347, 5.891], [10.162, 10.208, 6.324], [0.714, 2.523, 7.634], [4.682, 3.587, 5.01], [3.867, 2.398, 7.352], [6.461, 6.604, 11.885], [2.448, 2.51, 11.801], [0.279, 1.008, 5.526], [0.52, 8.307, 12.098], [8.457, 8.609, 9.106], [3.622, 2.554, 5.733], [0.667, 6.248, 10.435], [7.499, 1.31, 10.87], [6.304, 7.801, 10.849], [6.201, 0.14, 6.058], [4.479, 6.776, 8.725], [2.003, 6.193, 14.516], [0.614, 1.73, 10.054], [4.22, 1.172, 8.378], [3.134, 1.468, 9.545], [7.399, 4.626, 5.122], [4.439, 8.884, 5.184], [8.222, 4.952, 7.569], [5.248, 6.187, 5.087], [5.806, 1.342, 8.867], [1.017, 6.368, 7.563], [5.783, 4.693, 5.505], [9.318, 7.638, 8.191], [4.512, 8.113, 13.219], [0.189, 6.733, 12.016], [4.198, 0.444, 12.277], [2.929, 1.238, 12.838], [8.726, 10.396, 12.756], [8.778, 4.847, 6.022], [8.732, 2.017, 8.757], [7.301, 9.563, 6.561], [8.658, 9.953, 5.782], [1.809, 4.055, 9.544], [3.61, 5.743, 14.334], [10.303, 7.266, 6.947], [7.363, 4.47, 13.152], [10.142, 0.188, 7.878], [4.367, 7.405, 7.252], [7.602, 6.04, 12.973], [7.586, 9.566, 8.164], [0.325, 8.695, 6.293], [10.347, 1.604, 8.645], [0.586, 2.57, 6.018], [9.143, 6.329, 12.321], [6.732, 8.081, 6.159], [9.023, 9.624, 10.242], [4.854, 7.891, 9.995], [8.638, 9.58, 19.976], [5.138, 6.858, 20.175], [1.639, 8.332, 21.561], [8.449, 8.069, 16.35], [3.38, 1.936, 21.985], [10.385, 0.495, 20.455], [5.131, 4.328, 19.979], [10.385, 5.744, 20.462], [8.712, 2.741, 16.233], [5.14, 8.331, 21.566], [6.923, 5.553, 18.317], [10.426, 5.604, 18.234], [6.886, 0.494, 20.462], [1.649, 0.043, 16.304], [6.884, 1.933, 21.99], [6.619, 1.743, 14.668], [10.388, 9.627, 21.928], [1.636, 6.857, 20.173], [8.544, 0.271, 16.488], [8.477, 9.37, 17.875], [1.635, 1.608, 20.169], [7.291, 6.888, 14.303], [8.632, 3.08, 21.566], [1.686, 9.378, 17.927], [4.79, 2.622, 16.75], [3.294, 1.832, 14.314], [3.318, 1.294, 16.328], [5.714, 5.08, 16.094], [1.633, 3.079, 21.562], [6.891, 9.627, 21.938], [1.862, 2.682, 16.693], [6.654, 8.179, 17.918], [3.388, 7.188, 21.985], [3.373, 5.034, 18.228], [3.379, 0.349, 18.302], [5.282, 4.259, 17.834], [0.048, 9.807, 13.689], [8.652, 4.148, 17.796], [10.385, 1.933, 21.986], [3.386, 5.744, 20.46], [8.637, 6.858, 20.174], [10.386, 1.483, 16.665], [1.504, 4.351, 17.789], [8.635, 1.61, 20.173], [10.112, 6.968, 16.372], [10.492, 8.262, 17.843], [3.39, 9.63, 21.936], [10.389, 7.185, 21.989], [10.372, 3.066, 18.084], [6.884, 6.724, 16.348], [5.143, 9.578, 19.98], [5.136, 1.606, 20.176], [6.952, 3.005, 18.056], [8.639, 8.331, 21.563], [6.885, 5.743, 20.463], [10.361, 1.054, 14.658], [1.248, 5.578, 15.83], [3.385, 0.494, 20.459], [6.876, 4.376, 21.94], [1.642, 9.579, 19.975], [3.282, 8.241, 17.888], [5.132, 3.082, 21.564], [6.804, 0.203, 18.337], [10.388, 0.266, 18.335], [4.987, 9.266, 17.827], [8.627, 4.33, 19.982], [6.89, 7.184, 21.99], [1.633, 4.328, 19.979], [6.88, 1.535, 16.639], [10.378, 4.376, 21.936], [3.381, 4.379, 21.937], [2.5, 7.74, 14.846], [8.67, 5.52, 16.292], [8.643, 2.521, 13.714], [5.914, 9.999, 13.892], [10.498, 8.215, 14.832], [1.713, 0.128, 12.857], [2.984, 8.913, 11.602], [5.077, 0.038, 16.234], [5.186, 3.713, 14.204]]}, "structure_after_r2SCAN": {"cell_angstrom": [10.5, 10.5, 27.0], "elements": "O Si O O Si O O O Si O O O Si Si O O Si O O Si Si Si O O O O O O O Si Si O O Si O Si Si O Si O O O O O O O Si O O Si O Si O Si O Si O O O Si O O O Si O O Si Si O O O O O O Hf O O Hf O Hf O Hf O O Hf O O O O O O Hf O O Hf Hf O O Hf O Hf O O O O O O Hf Hf Hf O Hf O Hf Hf O Hf O O O O Hf O O O Hf Hf O O Hf O O O Hf O O Hf O O O Hf O O O O Sr Sr O O Sr O Sr", "tags": "11101001111001111000000001101101110011010000100011111010011010010000101122212222121121212211212111112211211111222112112211221221122212111222122111111111", "positions_angstrom": [[6.638, 9.377, 11.368], [8.001, 10.311, 11.277], [5.792, 5.927, 8.994], [5.727, 4.44, 7.097], [3.995, 7.59, 14.148], [9.86, 3.636, 5.698], [4.069, 10.345, 7.436], [7.44, 7.58, 9.778], [2.022, 2.622, 10.111], [6.87, 3.669, 9.351], [4.948, 8.07, 15.36], [3.89, 1.062, 5.094], [5.192, 7.603, 5.882], [7.212, 2.077, 9.387], [0.984, 6.115, 12.946], [3.05, 6.244, 9.178], [1.506, 5.737, 9.113], [2.062, 2.992, 5.446], [9.553, 6.292, 5.856], [6.739, 4.906, 8.255], [4.602, 10.347, 5.891], [10.162, 10.208, 6.324], [0.714, 2.523, 7.634], [4.682, 3.587, 5.01], [3.867, 2.398, 7.352], [6.311, 6.589, 11.713], [2.496, 2.715, 11.64], [0.279, 1.008, 5.526], [0.452, 8.497, 11.927], [8.439, 8.598, 9.106], [3.622, 2.554, 5.733], [0.619, 6.372, 10.316], [7.512, 1.334, 10.832], [6.204, 7.879, 10.795], [6.201, 0.14, 6.058], [4.479, 6.776, 8.725], [1.846, 6.497, 14.272], [0.588, 1.789, 10.049], [4.22, 1.172, 8.378], [3.056, 1.461, 9.466], [7.399, 4.626, 5.122], [4.439, 8.884, 5.184], [8.222, 4.952, 7.569], [5.248, 6.187, 5.087], [5.798, 1.351, 8.852], [1.017, 6.368, 7.563], [5.783, 4.693, 5.505], [9.318, 7.638, 8.191], [4.478, 8.215, 12.766], [0.074, 6.937, 11.845], [4.157, 0.58, 12.077], [2.91, 1.404, 12.631], [8.695, 10.432, 12.703], [8.778, 4.847, 6.022], [8.726, 2.022, 8.706], [7.301, 9.563, 6.561], [8.658, 9.953, 5.782], [1.748, 4.11, 9.429], [3.43, 5.976, 14.059], [10.303, 7.266, 6.947], [7.33, 4.636, 13.012], [10.142, 0.188, 7.878], [4.367, 7.405, 7.252], [7.523, 6.197, 12.786], [7.586, 9.566, 8.164], [0.325, 8.695, 6.293], [10.347, 1.604, 8.645], [0.586, 2.57, 6.018], [9.012, 6.554, 12.067], [6.732, 8.081, 6.159], [9.025, 9.636, 10.202], [4.814, 7.977, 9.871], [8.386, 9.924, 19.627], [4.887, 7.201, 19.826], [1.388, 8.675, 21.212], [8.258, 8.332, 16.064], [3.129, 2.279, 21.636], [10.134, 0.839, 20.106], [4.88, 4.672, 19.63], [10.134, 6.088, 20.113], [8.466, 3.002, 15.921], [4.889, 8.674, 21.217], [6.674, 5.876, 17.965], [10.195, 5.906, 17.915], [6.635, 0.837, 20.113], [1.438, 0.264, 15.9], [6.633, 2.277, 21.641], [6.396, 1.958, 14.341], [10.137, 9.97, 21.579], [1.385, 7.2, 19.824], [8.302, 0.53, 16.101], [8.255, 9.681, 17.534], [1.383, 1.951, 19.82], [7.193, 7.158, 14.021], [8.381, 3.424, 21.217], [1.449, 9.668, 17.587], [4.562, 2.92, 16.426], [3.201, 2.069, 14.064], [3.102, 1.572, 16.045], [5.497, 5.372, 15.745], [1.381, 3.423, 21.213], [6.64, 9.97, 21.589], [1.634, 2.955, 16.391], [6.414, 8.498, 17.569], [3.136, 7.531, 21.636], [3.139, 5.343, 17.884], [3.107, 0.651, 17.965], [5.037, 4.572, 17.487], [0.074, 10.036, 13.6], [8.402, 4.429, 17.478], [10.133, 2.276, 21.637], [3.135, 6.088, 20.111], [8.386, 7.201, 19.825], [10.159, 1.812, 16.345], [1.284, 4.648, 17.469], [8.384, 1.954, 19.824], [9.892, 7.207, 16.165], [10.254, 8.569, 17.586], [3.139, 9.973, 21.588], [10.138, 7.528, 21.64], [10.134, 3.381, 17.749], [6.673, 7.007, 16.047], [4.892, 9.922, 19.631], [4.885, 1.95, 19.827], [6.701, 3.317, 17.727], [8.388, 8.674, 21.214], [6.634, 6.086, 20.114], [10.247, 1.371, 14.353], [1.126, 5.927, 15.62], [3.134, 0.837, 20.11], [6.624, 4.719, 21.591], [1.391, 9.922, 19.626], [3.049, 8.543, 17.505], [4.881, 3.425, 21.216], [6.576, 0.525, 17.995], [10.151, 0.586, 17.972], [4.753, 9.573, 17.532], [8.375, 4.674, 19.633], [6.638, 7.527, 21.642], [1.381, 4.672, 19.63], [6.643, 1.83, 16.32], [10.126, 4.719, 21.587], [3.13, 4.722, 21.588], [2.406, 8.06, 14.352], [8.451, 5.778, 15.979], [8.449, 2.614, 13.389], [5.818, 10.126, 13.736], [10.441, 8.398, 14.656], [1.668, 0.338, 12.623], [2.846, 9.107, 11.333], [4.85, 0.322, 15.939], [5.032, 3.954, 13.879]]}, "run_times": ["melt and quench of 2 cells with the learned potential PET-MAD, 64 runs (152 atoms): 2,214 to 6,472 s each on 4 vCPUs (AMD EPYC, Intel Xeon).", "r²SCAN relaxation, 128 runs (152 atoms): 79 to 532 s each on 16 vCPUs (AMD EPYC, Intel Xeon).", "HSE06 single point, 4 runs (152 atoms): 392 to 471 s each on 16 vCPUs (AMD EPYC)."]}